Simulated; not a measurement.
{"formula": "CoMnO3", "space_group": "R-3", "property": "effective masses", "method": {"name": "r²SCAN+U without spin–orbit coupling or phonons, as the bare bands' conductivity masses, averaged over each edge's carriers at 300 K", "program": "The DFT code and BoltzTraP2 26.3.1"}, "notes": ["A carrier's mass is the harmonic mean over directions.", "The distance to the next band is the least at one k-point, among the states within 0.1 eV of the edge.", "A density-of-states mass is that of one band with both spins which would hold as many carriers.", "The moments are held in their order, which a real crystal may have lost at 300 K. Another order, even of nearly the same energy, can halve or double a heavy mass.", "These masses can depend strongly on the U, and with the same U two codes differed by a quarter in one of our tests. Real carriers in such a crystal may hop as small polarons, which are left out.", "Coordinates of k are in the reciprocal axes of the conventional cell.", "The remaining notes are on the crystal's structure and ground state.", "In our tests on oxides, the gap in r²SCAN with a U missed measured ones by 0.5 eV on average, and was about as often too wide as too narrow.", "r²SCAN+U can choose the wrong magnetic order, or give one to a crystal that really has none."], "caution": "Some of these results are doubtful; see the notes after them.", "values": {"electron_mass_mₑ": 2.7, "electron_masses_by_direction_mₑ": {"in the ab plane": 1.9, "along c": 18}, "electron_density_of_states_mass_mₑ": 6.2, "effective_density_of_conduction_states_at_300_K_per_cm3": 3.9e+20, "conduction_bottom_at": "near k = (0.27, 0.38, 0.57)", "distance_to_the_next_conduction_band_of_its_spin_eV": 0.17, "distance_to_the_conduction_bottom_of_the_other_spin_eV": 0.89, "hole_mass_mₑ": 3.1, "hole_masses_by_direction_mₑ": {"in the ab plane": 2.5, "along c": 6.7}, "hole_density_of_states_mass_mₑ": 6.6, "effective_density_of_valence_states_at_300_K_per_cm3": 4.2e+20, "valence_top_at": "near k = (0.56, −0.33, 0.56)", "distance_to_the_next_valence_band_of_its_spin_eV": 0.28, "distance_to_the_valence_top_of_the_other_spin_eV": 0.45}, "structure": {"cell": {"a": 4.942, "c": 13.745}, "sites": [["Co", "6c", 0, 0, 0.139], ["Mn", "6c", 0, 0, 0.3421], ["O", "18f", 0.0167, 0.3729, 0.9229]], "relaxed_in": "r²SCAN+U (U = 2.3 eV on Co and 1.7 eV on Mn)", "starting_structure": "a calculated one from the Materials Project"}, "ground_state": {"method": "r²SCAN+U", "program": "dft", "energy_above_hull_meV_per_atom": 0, "magnetic_order": "ferrimagnetic"}, "notes_on_the_results": {"on_the_method": {"known_error": "We have no test on magnets or on bands as narrow as its holes', whose masses depend strongly on the functional and the U, and whose real carriers often hop as small polarons."}}, "run_times": {"this_property": ["r²SCAN+U single point with band energies, 5 runs (10 atoms, 432 k-points, spin-polarised): from 10 s (bands at 114 k-points) to 24 s (bands at 320 k-points) on 16 vCPUs, summing to 87 s.", "r²SCAN+U single point with band energies (10 atoms, 432 k-points, bands at 2 k-points, spin-polarised): 19 s on 4 vCPUs (AMD EPYC).", "BoltzTraP2, band interpolation and Boltzmann transport (10 atoms, 8 bands, 647 irreducible k-points): 16 s on 4 vCPUs (Intel Xeon).", "Together these used 26 vCPU-minutes."]}}